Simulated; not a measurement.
{"formula": "CaAl2Si2O7(OH)2·H2O", "space_group": "Cmcm", "property": "lattice thermal conductivity", "of": {"temperature_K": 300}, "method": {"name": "harmonic phonons by finite displacements in r²SCAN", "program": "Our DFT code for the forces and phonopy 4.13 for the interpolation, with our own scripts for the force constants and sums", "known_error": "In our tests of r²SCAN, 11 of 136 crystals with a measured structure had an imaginary mode, and in 7 crystals whose lowest mode was at 20i to 73i cm⁻¹, VASP's lay within 9 cm⁻¹ of it."}, "notes": ["Wavevectors q are in the reciprocal axes of the conventional cell. After ≡ comes the shortest equivalent one.", "The remaining notes are on the crystal's structure and ground state.", "The gap in r²SCAN is typically 20 to 30% too narrow, by our tests."], "structure": {"cell": {"a": 5.823, "b": 8.824, "c": 13.136}, "sites": [["Ca", "4c", 0, 0.1656, 0.25], ["Al", "8d", 0.25, 0.25, 0], ["H", "8f", 0, 0.0348, 0.5644], ["H", "8f", 0, 0.1645, 0.6882], ["Si", "8f", 0, 0.4826, 0.6327], ["O", "4c", 0, 0.4502, 0.25], ["O", "4c", 0, 0.8962, 0.25], ["O", "8f", 0, 0.1427, 0.552], ["O", "8f", 0, 0.3602, 0.0652], ["O", "16h", 0.2293, 0.3819, 0.6153]], "relaxed_in": "r²SCAN", "starting_structure": "a measured one from the Crystallography Open Database"}, "values": {"conductivity_W_per_m_K": null}, "ground_state": {"method": "r²SCAN", "program": "our DFT code", "energy_above_hull_meV_per_atom": 0, "magnetic_order": "none"}, "notes_on_the_results": {"notes": ["No conductivity was calculated, since the Boltzmann equation needs every phonon to be real.", "There are imaginary modes at 4 of the 6 wavevectors that were calculated. The lowest calculated mode is 59i cm⁻¹ at the zone-boundary point q = (1, 0, 0) ≡ (0, 1, 0). It has 70% of its kinetic energy on O and 12% on Al, and moves the atoms mostly along a. So the crystal would distort at 0 K, unless zero-point motion prevents it. Heat can make such a structure stable, which harmonic phonons can't show."]}, "run_times": {"this_property": ["Our DFT code, r²SCAN single point (38 atoms, 64 k-points): 58 s on 4 vCPUs (Intel Xeon).", "Our DFT code, r²SCAN single point, 152 runs: from 7 s (38 atoms, 64 k-points) to 84 s (76 atoms, 32 k-points) on 16 vCPUs, summing to 95 min.", "Our DFT code, r²SCAN DFPT permittivity and Born charges with their ground state (38 atoms, 32 k-points, further k-points of its own for the field's response): 22 s on 16 vCPUs (Intel Xeon).", "phonopy, phonon spectrum and thermal properties from given force constants (38 atoms): 10 s on 4 vCPUs (AMD EPYC).", "phonopy, phonon density of states from given force constants (38 atoms): 5 s on 4 vCPUs (AMD EPYC).", "Together these used 25 vCPU-hours."]}}